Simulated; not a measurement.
{"material": "A free film of non-polar orthorhombic (Pbcn) ZrO2 with (001) faces, 6 layers of cations thick, at its crystal's own lattice, bare", "series": ["A free film of ZrO2, about 1.5 nm thick, at its crystal's own lattice, bare. What changes is the phase and its face.", "A free film of ZrO2 with faces that come from the fluorite cube's {100}, 6 layers of cations thick, at its crystal's own lattice, bare. What changes is the phase and its face.", "A free film of a compound in the phase non-polar orthorhombic (Pbcn) with (001) faces, 6 layers of cations thick, at its crystal's own lattice, bare. What changes is the compound.", "A free film of non-polar orthorhombic (Pbcn) ZrO2 with (001) faces, at its crystal's own lattice, bare. What changes is the thickness.", "A free film of non-polar orthorhombic (Pbcn) ZrO2 with (001) faces, 6 layers of cations thick, at its crystal's own lattice, with both faces ended alike. What changes is the ending."], "method": "Plane-wave PAW DFT in VASP 6.6.1, with static nuclei and a 600 eV cutoff, on a neutral periodic film of Zr12O24 with 14 Å of vacuum and a dipole correction. It was cut from the crystal's r²SCAN+rVV10 structure (indexed on a cell of 5.029, 5.615 and 5.183 Å at 90.0°, 90.0° and 90.0°), with a face of 5.029 × 5.615 Å at 90.0°. Energies are on a 2×2 k-mesh that is shifted off Γ. Levels are on a 2×2 one with Γ, which can miss a band's edge, and so are HSE06's energies, as differences from r²SCAN+rVV10's. One-shot HSE06 is HSE06's energy and levels on r²SCAN+rVV10's orbitals, without self-consistency. There is no vibrational energy, substrate or electrode. The learned potential PET-MAD, with an electrostatic term of ours, relaxed 159 arrangements of a face on 1 cut between the layers of cations, with the inside held, and then 36 whole films. It also relaxed 4 starts made from the forms that like films take at another thickness or strain, in a smaller cell or in a like compound. With steps from PET-MAD, r²SCAN+rVV10 relaxed 4 structures, and this is the lowest. The others ended +0.00, +0.00 and +0.00 eV from it. One that only DFT keeps may have little or no barrier against leaving its phase. No larger cell was searched, and no other phase unless this film or a like one fell into it. Every atom was free, with no symmetry. The other functionals' values are single points on that structure and on its crystal's. By our own marks, a film keeps its phase if at most a twentieth of its middle layers' bonds break, as few are new, and as vectors they lie within 0.35 Å of the crystal's on average. A bond that moves by over 1.2 Å counts as broken.", "known_errors": ["r²SCAN+rVV10's bare surface energies, as means over Wulff shapes, against 17 measured on oxides, nearly all by calorimetry on powders: 28% off on average (our mark is 25%), and 7 are too large in size; the changes between them are 79% off (mark 50%), and 37 of 49 go the right way. This missed our marks. The measurements disagree too: monoclinic ZrO2 has 3.45 J/m² by its heat of solution (Radha et al., 2009), and 1.93 by that of adsorbing water (Drazin and Castro, 2015).", "r²SCAN+rVV10's shifts of the outer atoms, against 18 from diffraction on TiO2, Al2O3, MgO and ZnO: 64% off on average (our mark is 40%), and 12 are too large in size; 16 of 18 have the right sign. This missed our marks.", "The crystals' ionisation energies in HSE06, one-shot or self-consistent, against 9 from photoemission on oxides and GaN: 7% off on average (our mark is 10%), and 3 are too large in size; the changes between them are 71% off (mark 50%), and 24 of 27 go the right way. This missed our marks.", "A search with twice the effort, from another seed, found a lower form, by over 0.02 J/m², in 0 of 40 bare films that keep their phase. The largest gain was 0.00 J/m², or 0% of their mean surface energy.", "The records give the forms so found, but a film with no such start may have missed as much.", "In PBEsol, Quantum ESPRESSO's energies for each area differ from VASP's by 1.1% on average, in 82 of our bare films.", "On average over the 319 of our bare ZrO2 films that had both, one-shot HSE06 differs from self-consistent HSE06 by 0.2% in the energy for each area, +0.05 eV (+0.6%) in the ionisation energy and +0.12 eV (+2.4%) in the gap."], "doubts": ["Some of these results are doubtful; see the notes after them."], "thickness_at_the_crystal's_density_nm": 1.55, "r²SCAN+rVV10_phase": "Of the 36 bonds that its middle has as cut, it has broken 0, and it has made 4 new. As vectors they lie 0.37 Å from the crystal's. The coordination there is 6.4. So it has left its phase, as it was cut. Of the compound's crystals that we calculated, each turned and strained to fit, the nearest to its middle is monoclinic (P2₁/c), with the atoms a root-mean-square 0.19 Å off, and the next is non-polar orthorhombic (Pbcn), at 0.29 Å. That is no close fit.", "energies": {"about": "The film's energy over that of its crystal, for the area of its two faces, so it's their mean.", "excess_energy_J_per_m2": {"r²SCAN+rVV10": 1.722, "r²SCAN": 1.539, "PBEsol": 1.339, "LDA": 1.496, "one-shot HSE06": 1.52, "HSE06": 1.506, "spread_as_percent_of_the_main_value": 22}, "the_compound's_usual_phase": "monoclinic (P2₁/c)", "the_film's_energy_over_that_phase's_crystal_meV_per_cation": {"r²SCAN+rVV10": 648.3, "r²SCAN": 577.9, "PBEsol": 552.7, "LDA": 637.7, "one-shot HSE06": 555.1, "HSE06": 554.4}, "its_own_crystal's_part_of_that_meV_per_cation": {"r²SCAN+rVV10": 142.5, "r²SCAN": 125.9, "PBEsol": 159.5, "LDA": 198.1, "one-shot HSE06": 108.6, "HSE06": 112.1}}, "r²SCAN+rVV10_stress": {"about": "The film's stress beyond its crystal's, as the mean of its two faces. It's positive where a face would shrink, and x is along the cell's first axis.", "excess_stress_N_per_m": {"xx": -2.52, "yy": 9.86, "xy": 0.0}}, "levels_eV": {"the_top's_vacuum_over_the_bottom's": {"r²SCAN+rVV10": 0.0, "r²SCAN": 0.0, "PBEsol": 0.0, "LDA": 0.0, "HSE06": 0.0}, "about_the_edges": "Against the vacuum beside each face. The film's own edges are its last filled and first empty levels, wherever in the film they lie.", "the_film's_own_edges": {"r²SCAN+rVV10": {"top": {"ionisation_energy": 7.68, "electron_affinity": 3.71}, "bottom": {"ionisation_energy": 7.68, "electron_affinity": 3.71}, "gap": 3.97}, "one-shot HSE06": {"top": {"ionisation_energy": 8.41, "electron_affinity": 3.29}, "bottom": {"ionisation_energy": 8.41, "electron_affinity": 3.29}, "gap": 5.12}, "HSE06": {"top": {"ionisation_energy": 8.4, "electron_affinity": 3.39}, "bottom": {"ionisation_energy": 8.41, "electron_affinity": 3.39}, "gap": 5.02}}}, "r²SCAN+rVV10_structure": {"about": "Coordinations are Hoppe's effective ones, with their weighted bond lengths. An anion's charge is Bader's, with its hydrogens'. A face's anions are those down to 1.2 Å under its outer layer of cations.", "space_group_within_0.05_A": "P2_1/c", "its_cut_leaves_two_like_faces": true, "the_crystal": {"coordination": 5.7, "bond_A": 2.096, "bader_charge_e": 2.69, "anions": ["8 O on 3 cations at 2.11 Å, -1.34 e"]}, "layers_of_cations_from_the_top": {"coordination": [4.9, 6.4, 6.4, 6.4, 6.4, 4.9], "bond_A": [2.085, 2.136, 2.14, 2.14, 2.137, 2.086], "bader_charge_e": [2.58, 2.66, 2.67, 2.67, 2.66, 2.58]}, "spacings_between_them_A": [2.253, 2.782, 2.296, 2.783, 2.251], "their_changes_from_the_crystal's_percent": [-13.1, 7.4, -11.4, 7.4, -13.1], "each_face's_anions_and_any_foreign_ones_inside": {"top": ["2 O on 2 cations at 1.98 Å, -1.22 e", "2 O on 4 cations at 2.28 Å, -1.39 e"], "bottom": ["2 O on 2 cations at 1.98 Å, -1.21 e", "2 O on 4 cations at 2.28 Å, -1.39 e"]}, "cell_A": [[5.029, 0.0, 0.0], [0.0, 5.615, 0.0], [0.0, 0.0, 28.5]], "fractional_positions": {"O": "0.2905 0.3796 0.7537; 0.2098 0.8795 0.7537; 0.7459 0.8734 0.6898; 0.7543 0.3734 0.6898; 0.2466 0.3166 0.6654; 0.2535 0.8166 0.6653; 0.6983 0.2880 0.5993; 0.8015 0.7881 0.5993; 0.1936 0.0627 0.5786; 0.3064 0.5627 0.5786; 0.7465 0.0311 0.5093; 0.7533 0.5311 0.5093; 0.2465 0.4733 0.4908; 0.2533 0.9733 0.4908; 0.6932 0.4416 0.4214; 0.8064 0.9417 0.4214; 0.1983 0.2167 0.4007; 0.3014 0.7168 0.4007; 0.7462 0.1882 0.3347; 0.7533 0.6882 0.3347; 0.2457 0.6327 0.3102; 0.2537 0.1327 0.3102; 0.7887 0.1273 0.2463; 0.7104 0.6273 0.2463", "Zr": "0.0740 0.5991 0.7170; 0.4261 0.0991 0.7169; 0.9490 0.0883 0.6379; 0.5510 0.5883 0.6379; 0.0457 0.7566 0.5403; 0.4541 0.2566 0.5403; 0.5457 0.7477 0.4597; 0.9541 0.2477 0.4597; 0.4487 0.4169 0.3621; 0.0509 0.9169 0.3621; 0.5737 0.9070 0.2831; 0.9256 0.4071 0.2831"}}, "notes_on_the_results": {"doubts": ["ZrO2's free Pbcn crystal isn't quite a minimum in r²SCAN+rVV10. ", "This film has left the phase that it was cut from, so its values are those of what it became, and its energy for each area isn't that phase's surface energy. "]}, "run_times": ["a crystal's r²SCAN+rVV10 relaxation in VASP, with steps from PET-MAD, 10 runs (12 to 24 atoms): 274 to 1,537 s each on 16 vCPUs (AMD EPYC, Intel Xeon).", "a search of the faces with the learned potential PET-MAD, 2 runs (36 atoms): 176 to 273 s each on 16 vCPUs (AMD EPYC, Intel Xeon).", "a film's r²SCAN+rVV10 relaxation in VASP, with steps from PET-MAD, 9 runs (36 atoms): 608 to 2,219 s each on 16 vCPUs (AMD EPYC, Intel Xeon).", "relaxations with the learned potential PET-MAD (36 atoms): 57 s on 8 vCPUs (AMD EPYC).", "a film's single points in VASP, in r²SCAN+rVV10, r²SCAN, PBEsol and the LDA, with Bader's charges by critic2 (36 atoms): 415 s on 16 vCPUs (Intel Xeon).", "a film's one-shot HSE06 single point in VASP, after one in r²SCAN+rVV10 (36 atoms): 515 s on 16 vCPUs (Intel Xeon).", "a film's HSE06 single point in VASP, after one in r²SCAN+rVV10 (36 atoms): 1,574 s on 32 vCPUs (AMD EPYC).", "a crystal's single points in VASP, in r²SCAN+rVV10, r²SCAN, PBEsol and the LDA, with Bader's charges by critic2 (12 atoms): 153 s on 8 vCPUs (AMD EPYC).", "a crystal's one-shot HSE06 single point in VASP, after one in r²SCAN+rVV10, 3 runs (12 atoms): 97 to 199 s each on 8 vCPUs (AMD EPYC).", "a crystal's HSE06 single point in VASP, after one in r²SCAN+rVV10 (12 atoms): 698 s on 16 vCPUs (AMD EPYC).", "a crystal's single points in VASP, in r²SCAN+rVV10, r²SCAN, PBEsol and the LDA, with Bader's charges by critic2, 2 runs (12 atoms): 179 to 256 s each on 16 vCPUs (AMD EPYC).", "a crystal's HSE06 single point in VASP, after one in r²SCAN+rVV10, 2 runs (12 atoms): 838 to 1,148 s each on 32 vCPUs (AMD EPYC).", "a crystal's r²SCAN+rVV10 relaxation in VASP, with steps from PET-MAD, 2 runs (12 atoms): 330 to 446 s each on 8 vCPUs (Intel Xeon)."]}